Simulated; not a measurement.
{"formula": "ZnInGaO4", "space_group": "R3m", "property": "refractive index and optical absorption", "method": {"name": "r²SCAN by independent particles, moved to HSE06's gap, without excitons, local fields, phonons or spin–orbit coupling", "program": "dft", "known_error": "In our tests on 54 crystals with direct gaps over 1.2 eV, it missed the refractive index measured below the gap by 3% on average, while Abbe numbers were about a quarter too high, and absorption near the edge was often only half the measured."}, "notes": ["The onsets share the error of HSE06's gap. In our tests on 31 oxides and halides of Zn, Cd, Ga, In, Ge, Sn or Sb, HSE06's gap was nearly always narrower than the measured one, by 0.55 eV on average.", "The remaining notes are on the crystal's structure and ground state.", "The gap of an oxide of Zn, Cd, In or tetravalent Sn in r²SCAN is often half the real one."], "structure": {"cell": {"a": 3.311, "c": 25.763}, "sites": [["Zn", "3a", 0, 0, 0], ["In", "3a", 0, 0, 0.2157], ["Ga", "3a", 0, 0, 0.4316], ["O", "3a", 0, 0, 0.0978], ["O", "3a", 0, 0, 0.3553], ["O", "3a", 0, 0, 0.5074], ["O", "3a", 0, 0, 0.9235]], "relaxed_in": "r²SCAN", "starting_structure": "a calculated one from the Materials Project"}, "values": {"refractive_index_at_long_wavelengths": 1.92, "electronic_permittivity": 3.68, "refractive_index_at_589_nm": 1.96, "refractive_index_at_589_nm_by_polarisation": {"across c": 1.97, "along c": 1.96}, "birefringence_at_long_wavelengths": 0.013, "birefringence_at_589_nm": 0.011, "abbe_number": 24, "onset_of_direct_absorption_at_1_per_μm_eV": 3.08, "onset_above_band_gap_eV": 0.07, "onset_of_direct_absorption_at_10_per_μm_eV": 4.67, "direct_absorption_at_589_nm_per_μm": 0, "efficiency_of_an_ideal_solar_cell_0.5_μm_thick_by_direct_absorption_percent": 3.4}, "measured": ["Measured on InGaZnO4 (phase not stated): electronic permittivity 3.6."], "ground_state": {"method": "r²SCAN", "program": "dft", "energy_above_hull_meV_per_atom": 22, "magnetic_order": "none"}, "notes_on_the_results": {"notes": ["Every transition is moved up by 1.25 eV, which makes the least direct gap 3.02 eV, as in HSE06. That is also its band gap.", "The transition across r²SCAN's least direct gap, at Γ, is allowed: its Kane energy 2|p|²/m is 1.5 eV, as a mean over polarisations (2.2 across c and 0.00 along c). That is summed over the 2 transitions within about 0.03 eV of the lowest.", "Some polarisation reaches 1 per μm at 3.05 eV, and at 3.59 eV all of them do, a spread of 0.54 eV. By axis, it is first reached at 3.05 eV across c and 3.59 eV along c.", "Up to 10 eV, the mean ε₂, smoothed, has a peak of 3.2 at 9.0 eV.", "Sunlight (AM1.5G) offers 1.8 mA/cm² above the band gap of 3.02 eV, of which a film 500 nm thick on a mirror, with no reflection at its front, absorbs 1.4. With only the radiative loss of a perfect absorber with that gap, a film's efficiency would be 3.4%."]}, "run_times": {"this_property": ["HSE06 single point with band energies (7 atoms, 121 k-points, bands at 2 k-points): 43 s on 16 vCPUs (AMD EPYC).", "r²SCAN single point with independent-particle optics, 2 runs (7 atoms, 242 k-points): 12 s (1 k-point for the optics, 11 empty bands) and 3.6 min (20 empty bands) on 4 vCPUs.", "Together these used 27 vCPU-minutes."]}}